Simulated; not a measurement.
{"formula": "C8H22Al2F2N2O8P2", "space_group": "P-1", "property": "band gap under pressure", "method": {"name": "r²SCAN+rVV10, from cells of slightly less and more volume with the shape and atoms relaxed, at 0 K", "program": "dft", "known_error": "In our tests of r²SCAN on nine mostly stiff crystals without moments, the gap's dE/d ln V was on average 1.0 eV from the measured one and its dE/dP 7 meV per GPa, though a soft crystal's error per GPa can be many times that."}, "notes": ["Its molecules, chains or layers are only weakly bound to one another, so the modulus, and any slope per GPa, is rough.", "The remaining notes are on the crystal's structure and ground state.", "The gap in r²SCAN+rVV10 is typically 20 to 30% too narrow, by our tests."], "structure": {"cell": {"a": 4.975, "b": 9.104, "c": 10.513, "alpha": 64.81, "beta": 85.12, "gamma": 77.54}, "sites": [["N", "2i", 0.0476, 0.3635, 0.1926], ["H", "2i", 0.1058, 0.7023, 0.7986], ["H", "2i", -0.0358, 0.1468, 0.4624], ["H", "2i", 0.138, 0.5941, 0.0589], ["H", "2i", 0.1743, 0.2183, 0.5413], ["H", "2i", 0.1958, 0.5169, 0.5449], ["H", "2i", 0.2181, 0.413, 0.929], ["H", "2i", 0.2311, 0.4499, 0.3107], ["H", "2i", 0.2403, 0.2967, 0.1816], ["H", "2i", 0.2342, 0.3872, 0.7258], ["H", "2i", 0.3195, 0.1374, 0.4186], ["H", "2i", 0.3756, 0.5698, 0.6505], ["Al", "2i", 0.2938, 0.8835, 0.1769], ["C", "2i", 0.0114, 0.48, 0.9363], ["C", "2i", 0.0644, 0.3831, 0.3269], ["C", "2i", 0.1362, 0.2105, 0.4441], ["C", "2i", 0.2013, 0.5156, 0.6486], ["P", "2i", 0.2981, 0.8983, 0.8746], ["O", "2i", 0.0186, 0.0513, 0.1413], ["O", "2i", 0.3701, 0.8353, 0.032], ["O", "2i", 0.4031, 0.7628, 0.8262], ["O", "2i", 0.4202, 0.0545, 0.7903], ["F", "2i", 0.23, 0.715, 0.3131]], "relaxed_in": "r²SCAN+rVV10", "starting_structure": "a measured one from the Crystallography Open Database"}, "values": {"gap_slope_with_pressure_meV_per_GPa": 169, "gap_slope_with_log_volume_eV": -3.21, "least_direct_gap_slope_with_log_volume_eV": -3.32, "hydrostatic_bulk_modulus_GPa": 19.0}, "ground_state": {"method": "r²SCAN+rVV10", "program": "dft", "energy_above_hull_meV_per_atom": 66, "band_gap_eV": 6.42, "magnetic_order": "none"}, "notes_on_the_results": {"notes": ["With 2% less and more volume (steps of 0.02 in ln V), and the shape and atoms relaxed, the pressure changes by +0.42 and −0.34 GPa, which is a bulk modulus of 19.0 GPa. Each 1% of volume changes a by 0.20%, b by 0.31% and c by 0.31%, and the angles too.", "The r²SCAN+rVV10 gap changes by +65 meV when squeezed and by −63 meV when stretched, so dE/d ln V is −3.21 eV and dE/dP is 169.1 meV per GPa.", "The least direct gap changes by +68 meV when squeezed and by −65 meV when stretched, so its dE/d ln V is −3.32 eV and its dE/dP is 174.9 meV per GPa.", "The remaining notes are on the crystal's structure and ground state.", "Its volume ends 5% smaller than in the measured structure from which it began. The calculation leaves out thermal and zero-point expansion."]}, "run_times": {"this_property": ["r²SCAN+rVV10 relaxation in a fixed cell, 11 runs (46 atoms, 112 k-points): from 17 s (1 step) to 80 s (9 steps) on 16 vCPUs (AMD EPYC), summing to 9.8 min.", "r²SCAN+rVV10 single point with band energies, 3 runs (46 atoms, 30 k-points): from 16 s (bands at 67 k-points) to 19 s (bands at 76 k-points) on 16 vCPUs (AMD EPYC), summing to 52 s.", "Together these used 2.8 vCPU-hours."]}}